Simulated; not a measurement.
{"formula": "MgZnSeS", "space_group": "P3m1", "property": "self-trapping of a carrier as a small polaron", "of": {"carrier": "electron"}, "method": {"name": "r²SCAN supercell at one k-point, searched from several distortions in PBEsol, with the carrier's self-interaction avoided by taking its energy from an orbital of the distorted, neutral cell and its forces from a run with a twentieth of it, and corrected for the cell's size", "program": "VASP 6.6.1, with our DFT code for the permittivities, and pydefect 0.10.1 for the correction", "known_error": "In 34 cases in oxides and halides, of which only three were free holes, it agreed with measurement on whether a carrier traps itself."}, "notes": ["A starting distortion around a single atom was calculated for Zn, and for no other element.", "The remaining notes are on the crystal's structure and ground state.", "The gap in r²SCAN is typically 20 to 30% too narrow, by our tests."], "values": {"trapping_energy_eV": 0.0}, "structure": {"cell": {"a": 3.995, "c": 6.586}, "sites": [["Mg", "1a", 0, 0, 0], ["Zn", "1b", "1/3", "2/3", 0.4793], ["Se", "1b", "1/3", "2/3", 0.8512], ["S", "1a", 0, 0, 0.3727]], "relaxed_in": "r²SCAN", "starting_structure": "a calculated one from the Open Quantum Materials Database"}, "ground_state": {"method": "r²SCAN", "program": "our DFT code", "energy_above_hull_meV_per_atom": 86, "magnetic_order": "none"}, "notes_on_the_results": {"notes": ["The supercell has 48 atoms, and its images lie 10.4 Å apart. In that cell, at one mean-value k-point, away from Γ, VASP relaxed two starting distortions with PBEsol, in which none bound the electron, and then the likeliest of them with r²SCAN. In r²SCAN, at that k-point, the undistorted cell's lowest empty orbital is 47% on Zn, 42% on S and 8% on Se, counting only what lies within spheres about the atoms, which would miss much of it if it is s-like.", "No self-trapped electron was found. Held on a single Zn (one with 3 S and 1 Se neighbours), it costs 1.05 eV more than a free electron at the conduction-band bottom, and is on the verge of spreading out. So the trapping energy is given as 0. A large polaron, wider than the cell, isn't ruled out."]}, "run_times": {"this_property": ["Our DFT code, r²SCAN single point (4 atoms, 144 k-points): 6 s on 4 vCPUs (AMD EPYC).", "Our DFT code, r²SCAN DFPT Γ-point phonons, permittivity and Born charges with their ground state (4 atoms, 196 k-points, further k-points of its own for the field's response): 20 s on 4 vCPUs (AMD EPYC).", "pydefect, finite-size charge corrections: 4 s on 4 vCPUs (AMD EPYC)."]}}